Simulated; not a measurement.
{"formula": "InAl3N4", "space_group": "Cm", "property": "barrier to an ion's migration", "of": {"ion": "Al", "charge": 3, "mechanism": "interstitial", "path": "the easiest"}, "method": {"name": "HSE06 in a supercell, on paths from nudged elastic bands in the learned potential PET-MAD", "program": "The DFT code, with UPET 0.3.1 and ASE 3.30 for the paths", "known_error": "In our tests on 21 barriers of charged defects in insulators, nearly all of them vacancies, HSE06 missed the measured one by 0.16 eV on average and was too low in 17, where r²SCAN missed by 0.13 eV; none of those had a charge of over 2, for which supercells err more."}, "notes": ["The barrier is the least energy, above the lowest form of one isolated interstitial, at which the hops that were found join into an endless path. The energy to make the interstitial, its binding to other defects, and zero-point motion are left out.", "The supercell has 72 atoms and repeats every 9.6 Å, with the crystal's lattice held. The interstitial is made by adding Al³⁺, against a uniform background charge, so no polaron goes with it. A real interstitial may take a lower charge than that. The lattice is r²SCAN's, and HSE06's own could give another barrier. The potential has no notion of charge, so its own energies may be those of another charge.", "The potential's own values and the hops' lengths come from structures that the learned potential PET-MAD relaxed and DFT didn't. The potential was trained on r²SCAN, and has no notion of charge.", "HSE06 samples the supercell's whole zone with one special k-point.", "Within one search, any second potential only recalculates the energies, with no atom moved, and its figures aren't given here.", "An element's sites are numbered in the order in which the structure lists them.", "Fixed settings of the search for hops, unless a run says otherwise: BFGS relaxes the defect's forms to 0.015 eV/Å or for 150 steps, whichever comes first. A band starts with 5 to 9 images between its ends, and has springs of 1 eV/Å² and the improved tangent. FIRE moves it to 0.3 eV/Å or for 25 steps, and then, with its top image climbing and looser limits for the others, to 0.04 eV/Å or for 80 steps. A band that passes a resting place is split there. A top image that hasn't settled is then moved on its own, by BFGS. A hop is given up if its ends relax to other places, if over 0.12 eV/Å is left on its top image, or if an atom jumps over 2.2 Å between images. In a larger cell BFGS relaxes each form and saddle to 0.01 eV/Å or for 110 steps, with a saddle kept from moving along its band. Any band still running 120 minutes into the search is stopped, and so is any relaxation at 180 minutes.", "Fixed settings of DFT's correction of a hop: it takes up to 10 quasi-Newton steps, which start from the potential's force constants and move no atom over 0.2 Å. They end once the next is predicted to change the energy by under 0.02 eV, or 0.06 after the last that is allowed, and that change is added. A saddle whose first forces reach 0.15 eV/Å (rms) is also tested by a step off it, if any step is left. HSE06 takes its own such steps after the semilocal functional's, from that one's geometry and force constants wherever it has settled the cell.", "The remaining notes are on the crystal's structure and ground state.", "The gap in r²SCAN is typically 20 to 30% too narrow, by our tests."], "caution": "Some of these results are doubtful; see the notes after them.", "structure": {"cell": {"a": 11.774, "b": 3.202, "c": 5.575, "beta": 117.84}, "sites": [["In", "2a", 0, 0, 0], ["Al", "2a", 0.2443, 0, 0.5813], ["Al", "2a", 0.4968, 0, 0.5036], ["Al", "2a", 0.7546, 0, 0.0932], ["N", "2a", 0.2037, 0, 0.2049], ["N", "2a", 0.4232, 0, 0.734], ["N", "2a", 0.6861, 0, 0.6944], ["N", "2a", 0.9375, 0, 0.2983]], "relaxed_in": "r²SCAN", "starting_structure": "an ordered model of a disordered alloy, made by putting other elements into a structure from the Materials Project or the Crystallography Open Database and relaxing it with the learned potential PET-OMat"}, "values": {"barrier_eV": 1.21, "path_crosses_the_crystal": "along b", "hops_calculated_in_DFT": [{"between": "form A and form C", "atoms_move_by_Å": [2.33, 2.12, 0.97], "saddle_above_the_lowest_form_eV": 1.21}, {"between": "form B and form C", "atoms_move_by_Å": [2.33, 2.33, 1.07, 0.97], "saddle_above_the_lowest_form_eV": 1.21}, {"between": "form A and form C", "atoms_move_by_Å": [2.33, 2.12, 0.97], "saddle_above_the_lowest_form_eV": 1.21}, {"between": "form A and form C", "atoms_move_by_Å": [2.81, 1.98, 0.97], "saddle_above_the_lowest_form_eV": 1.45}, {"between": "form B and form C", "atoms_move_by_Å": [1.68, 1.64, 0.97], "saddle_above_the_lowest_form_eV": 1.45}, {"between": "form B and form C", "atoms_move_by_Å": [2.22, 1.64, 0.97], "saddle_above_the_lowest_form_eV": 1.47}, {"between": "form A and form B", "atoms_move_by_Å": [2.33, 2.12, 1.07], "saddle_above_the_lowest_form_eV": 1.57}, {"between": "form A and form A", "atoms_move_by_Å": [2.12, 2.12], "saddle_above_the_lowest_form_eV": 1.58}], "energy_above_the_lowest_form_eV": {"form A": 0.0, "form B": 0.04}, "neighbours_of_the_ion_that_moves_farthest": {"at_the_limiting_saddle": "3 N at 1.80 to 1.93 Å and 5 Al at 2.45 to 2.86 Å", "nearest_other_atom_there": "N at 2.63 Å", "nearest_N_there_had_they_not_moved": "1.68 to 2.12 Å", "nearest_N_when_it_is_on_its_lattice_site": "4 at 1.87 to 1.96 Å"}, "by_the_learned_potential_alone": {"barrier_without_size_correction_eV": null, "energies_along_the_limiting_hop_without_size_correction_eV": [0.0, 0.33, 0.44, 0.98, 1.3, 0.95, 0.51], "limiting_hop_bows_by_Å": 0.6}}, "ground_state": {"method": "r²SCAN", "program": "dft", "energy_above_hull_meV_per_atom": 85, "magnetic_order": "none"}, "notes_on_the_results": {"notes": ["As the potential relaxes it in this supercell, without DFT, the interstitial can rest in several forms. Form A is at (0.84, 0.00, 0.50), with 5 N at 1.88 to 2.19 Å, 1 more N at 2.42 Å and 1 In at 2.74 Å. Form B, which is 0.06 eV higher, is a pair of Al atoms 2.51 Å apart, in place of one on a site of Al3. Form C, which is 0.51 eV higher, is a pair of Al atoms 2.53 Å apart, in place of one on a site of Al2.", "The path also needs 1 other kind of hop, with a lower saddle, which this calculation left to the potential.", "The barrier isn't corrected for the strain between the defect and its periodic copies, which is often worth 0.1 eV. The potential's correction, from a cell of 288 atoms (14.2 Å), wasn't applied, since its energies, on structures that it relaxed and DFT didn't, shift there against each other by up to 0.51 eV, which is more than strain would explain, so the cell's size may matter more than usual. By a sum over point charges, the charge's interaction with its copies makes the barrier too high by about 2.1 eV divided by the static permittivity, which wasn't calculated.", "For comparison, r²SCAN by the DFT code puts the limiting saddle 1.25 eV above the same form of the interstitial, in the same supercell, where HSE06 has 1.21. The semilocal functional's forces were already small for the interstitial, which it left as the potential had relaxed it.", "On the interstitial as the potential had relaxed it, HSE06 found forces of 0.14 eV/Å (rms), and took 1 step, which moved atoms by up to 0.02 Å. On the saddle as r²SCAN had relaxed it, HSE06 found forces of 0.09 eV/Å (rms), so small that the gain from relaxing was only estimated.", "HSE06's barrier was sought only for the easiest path. In the semilocal functional, the easiest path takes 1.25 eV, and joining hops into one network in all three directions takes 1.65 eV with a size correction, by a calculation that rests partly on structures which only the potential relaxed.", "The potential's own barrier has no value, since the top of a hop that may decide the barrier changes from 1.56 to 1.08 eV between supercells of 72 and 288 atoms. Taken as they stand, its energies give 1.30 eV in this supercell.", "The search follows a limited number of forms and hops, and can miss a lower path. Of 40 candidate hops, 26 were followed to a saddle, and 7 of those proved to be several hops in a row."]}, "run_times": {"this_property": ["HSE06 single point, 13 runs: from 10 s (8 atoms, 72 k-points) to 35 s (73 atoms, 1 k-point, charged cell) on 16 vCPUs (AMD EPYC), summing to 5.5 min.", "r²SCAN single point, 19 runs: from 7 s (8 atoms, 72 k-points) to 31 s (73 atoms, 1 k-point, charged cell) on 4 vCPUs, summing to 5.2 min.", "The learned potential PET-MAD, relaxations and nudged elastic bands for an interstitial's hops (73 atoms, at least 26 paths, minima and saddles relaxed again with 289 atoms): 70 min on 16 vCPUs (Intel Xeon).", "The learned potential PET-MAD, finite-difference Hessian to precondition DFT's steps, 10 runs (73 atoms): 55 to 96 s each on 4 vCPUs, summing to 12 min.", "Together these used 21 vCPU-hours."]}}